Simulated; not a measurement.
{"series": "surface segregation, as the crystal changes (dopant: Bi; face: (111); cover: H)", "what_changes": "the crystal", "about": "These values are gathered from the members' own records, and the series may have further members that aren't given here. A pair of members is compared in the methods that have both. The methods disagree on it if two put it in opposite orders, each by more than any stated margin, and it's otherwise too close to tell if one is within that margin. Signs are counted likewise. A percentage is null where the mean size is within the margin. Agreement between methods doesn't show that they're right.", "quantities": [{"quantity": "the segregation energy from a deep layer to the lowest site in the outermost layer of the atoms that it replaces, with any cover left in place, in eV", "methods_and_checks": ["Plane-wave PAW DFT on slabs in the DFT code, with no zero-point terms. The structures were relaxed with r²SCAN+rVV10, and any other method is a single point on those. This sort of step missed our check against measurements. Against 6 measured segregation enthalpies on Si(001) and Ge(001), r²SCAN+rVV10 was off by 0.29 eV on average (53% of their mean size), and too low in 4. On the same structures the error was 0.30 eV (53%) in HSE06-D3(BJ), 0.26 eV (47%) in rev-vdW-DF2, 0.28 eV (51%) in RPBE. Of 9 differences over 0.3 eV between those cases, r²SCAN+rVV10 had the right sign in 8, and was off by 0.39 eV (72%) on average. The references are all one laboratory's, from growth that may not have reached equilibrium, and no compound was checked. RPBE has no dispersion term, so can put a state that dispersion binds, as it does a large adsorbed molecule, far too high. The methods' agreement is therefore also counted without it. "], "members": [{"member": "Ge", "r²SCAN+rVV10": -0.05, "HSE06-D3(BJ)": 0.03, "rev-vdW-DF2": 0.07, "RPBE": 0.03}, {"member": "Si", "r²SCAN+rVV10": 0.53, "HSE06-D3(BJ)": 0.6, "rev-vdW-DF2": 0.48, "RPBE": 0.49}], "agreement": {"margin": 0.03, "all methods but RPBE": {"on_each_member's_sign": {"agree": 1, "disagree": 1}, "on_each_pair's_order": {"agree": 1, "disagree": 0}}, "all methods": {"on_each_member's_sign": {"agree": 1, "disagree": 1}, "on_each_pair's_order": {"agree": 1, "disagree": 0}}, "HSE06-D3(BJ) against r²SCAN+rVV10": {"on_each_member's_sign": {"agree": 1, "disagree": 0, "too_close_to_tell": 1}, "on_each_pair's_order": {"agree": 1, "disagree": 0}, "mean_difference": 0.075, "mean_absolute_difference_as_percent_of_the_mean_size": 25.9, "mean_absolute_difference_in_changes_between_members_as_percent_of_their_mean_size": 1.7}, "rev-vdW-DF2 against r²SCAN+rVV10": {"on_each_member's_sign": {"agree": 1, "disagree": 1}, "on_each_pair's_order": {"agree": 1, "disagree": 0}, "mean_difference": 0.035, "mean_absolute_difference_as_percent_of_the_mean_size": 29.3, "mean_absolute_difference_in_changes_between_members_as_percent_of_their_mean_size": 29.3}, "RPBE against r²SCAN+rVV10": {"on_each_member's_sign": {"agree": 1, "disagree": 0, "too_close_to_tell": 1}, "on_each_pair's_order": {"agree": 1, "disagree": 0}, "mean_difference": 0.02, "mean_absolute_difference_as_percent_of_the_mean_size": 20.7, "mean_absolute_difference_in_changes_between_members_as_percent_of_their_mean_size": 20.7}}}, {"quantity": "the segregation energy from a deep layer to the lowest site in the second outermost layer of the atoms that it replaces, with any cover left in place, in eV", "methods_and_checks": ["Plane-wave PAW DFT on slabs in the DFT code, with no zero-point terms. The structures were relaxed with r²SCAN+rVV10, and any other method is a single point on those. This sort of step missed our check against measurements. Against 6 measured segregation enthalpies on Si(001) and Ge(001), r²SCAN+rVV10 was off by 0.29 eV on average (53% of their mean size), and too low in 4. On the same structures the error was 0.30 eV (53%) in HSE06-D3(BJ), 0.26 eV (47%) in rev-vdW-DF2, 0.28 eV (51%) in RPBE. Of 9 differences over 0.3 eV between those cases, r²SCAN+rVV10 had the right sign in 8, and was off by 0.39 eV (72%) on average. The references are all one laboratory's, from growth that may not have reached equilibrium, and no compound was checked. RPBE has no dispersion term, so can put a state that dispersion binds, as it does a large adsorbed molecule, far too high. The methods' agreement is therefore also counted without it. "], "members": [{"member": "Ge", "r²SCAN+rVV10": 0.07, "HSE06-D3(BJ)": 0.14, "rev-vdW-DF2": 0.11, "RPBE": 0.12}, {"member": "Si", "r²SCAN+rVV10": 0.1, "HSE06-D3(BJ)": 0.17, "rev-vdW-DF2": 0.09, "RPBE": 0.1}], "agreement": {"margin": 0.03, "all methods but RPBE": {"on_each_member's_sign": {"agree": 2, "disagree": 0}, "on_each_pair's_order": {"agree": 0, "disagree": 0, "too_close_to_tell": 1}}, "all methods": {"on_each_member's_sign": {"agree": 2, "disagree": 0}, "on_each_pair's_order": {"agree": 0, "disagree": 0, "too_close_to_tell": 1}}, "HSE06-D3(BJ) against r²SCAN+rVV10": {"on_each_member's_sign": {"agree": 2, "disagree": 0}, "on_each_pair's_order": {"agree": 0, "disagree": 0, "too_close_to_tell": 1}, "mean_difference": 0.07, "mean_absolute_difference_as_percent_of_the_mean_size": 82.4, "mean_absolute_difference_in_changes_between_members_as_percent_of_their_mean_size": null}, "rev-vdW-DF2 against r²SCAN+rVV10": {"on_each_member's_sign": {"agree": 2, "disagree": 0}, "on_each_pair's_order": {"agree": 0, "disagree": 0, "too_close_to_tell": 1}, "mean_difference": 0.015, "mean_absolute_difference_as_percent_of_the_mean_size": 29.4, "mean_absolute_difference_in_changes_between_members_as_percent_of_their_mean_size": null}, "RPBE against r²SCAN+rVV10": {"on_each_member's_sign": {"agree": 2, "disagree": 0}, "on_each_pair's_order": {"agree": 0, "disagree": 0, "too_close_to_tell": 1}, "mean_difference": 0.025, "mean_absolute_difference_as_percent_of_the_mean_size": 29.4, "mean_absolute_difference_in_changes_between_members_as_percent_of_their_mean_size": null}}}, {"quantity": "the segregation energy from a deep layer to a bare top site, whose covering atom goes to the gas as half a molecule, in eV", "methods_and_checks": ["Plane-wave PAW DFT on slabs in the DFT code, with no zero-point terms. The structures were relaxed with r²SCAN+rVV10, and any other method is a single point on those. This sort of step missed our check against measurements. Against 6 measured segregation enthalpies on Si(001) and Ge(001), r²SCAN+rVV10 was off by 0.29 eV on average (53% of their mean size), and too low in 4. On the same structures the error was 0.30 eV (53%) in HSE06-D3(BJ), 0.26 eV (47%) in rev-vdW-DF2, 0.28 eV (51%) in RPBE. Of 9 differences over 0.3 eV between those cases, r²SCAN+rVV10 had the right sign in 8, and was off by 0.39 eV (72%) on average. The references are all one laboratory's, from growth that may not have reached equilibrium, and no compound was checked. RPBE has no dispersion term, so can put a state that dispersion binds, as it does a large adsorbed molecule, far too high. The methods' agreement is therefore also counted without it. "], "members": [{"member": "Ge", "r²SCAN+rVV10": -1.59, "HSE06-D3(BJ)": -1.59, "rev-vdW-DF2": -1.4, "RPBE": -1.53}, {"member": "Si", "r²SCAN+rVV10": -1.37, "HSE06-D3(BJ)": -1.28, "rev-vdW-DF2": -1.4, "RPBE": -1.56}], "agreement": {"margin": 0.03, "all methods but RPBE": {"on_each_member's_sign": {"agree": 2, "disagree": 0}, "on_each_pair's_order": {"agree": 0, "disagree": 0, "too_close_to_tell": 1}}, "all methods": {"on_each_member's_sign": {"agree": 2, "disagree": 0}, "on_each_pair's_order": {"agree": 0, "disagree": 0, "too_close_to_tell": 1}}, "HSE06-D3(BJ) against r²SCAN+rVV10": {"on_each_member's_sign": {"agree": 2, "disagree": 0}, "on_each_pair's_order": {"agree": 1, "disagree": 0}, "mean_difference": 0.045, "mean_absolute_difference_as_percent_of_the_mean_size": 3.0, "mean_absolute_difference_in_changes_between_members_as_percent_of_their_mean_size": 40.9}, "rev-vdW-DF2 against r²SCAN+rVV10": {"on_each_member's_sign": {"agree": 2, "disagree": 0}, "on_each_pair's_order": {"agree": 0, "disagree": 0, "too_close_to_tell": 1}, "mean_difference": 0.08, "mean_absolute_difference_as_percent_of_the_mean_size": 7.4, "mean_absolute_difference_in_changes_between_members_as_percent_of_their_mean_size": 100.0}, "RPBE against r²SCAN+rVV10": {"on_each_member's_sign": {"agree": 2, "disagree": 0}, "on_each_pair's_order": {"agree": 0, "disagree": 0, "too_close_to_tell": 1}, "mean_difference": -0.065, "mean_absolute_difference_as_percent_of_the_mean_size": 8.4, "mean_absolute_difference_in_changes_between_members_as_percent_of_their_mean_size": 113.6}}}]}